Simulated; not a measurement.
{"formula": "KBS4O14", "space_group": "Cc", "property": "electric field gradients and quadrupole couplings", "method": {"name": "r²SCAN", "program": "dft", "known_error": "In our tests on 74 crystals, 83 quadrupole couplings of various elements lay typically 10% from the measured ones, and within 25% four times in five, though small ones can be far off."}, "notes": ["The gradients are for atoms at rest. Vzz is the tensor's principal value of largest size. A coupling is the size of eQVzz/h, for the isotope's tabulated quadrupole moment Q (Stone, IAEA, INDC(NDS)-0833, 2021). A site's number counts its element's sites in the structure's order.", "The remaining notes are on the crystal's structure and ground state.", "The gap in r²SCAN is typically 20 to 30% too narrow, by our tests."], "caution": "Some of these results are doubtful; see the notes after them.", "structure": {"cell": {"a": 11.512, "b": 14.755, "c": 13.786, "beta": 94.48}, "sites": [["K", "4a", 0.0008, 0.0144, 0.0005], ["K", "4a", 0.0871, 0.4684, 0.577], ["B", "4a", 0.2594, 0.237, 0.8075], ["B", "4a", 0.3086, 0.2175, 0.295], ["S", "4a", 0.1491, 0.0799, 0.7625], ["S", "4a", 0.1815, 0.2168, 0.4501], ["S", "4a", 0.227, 0.4086, 0.8488], ["S", "4a", 0.2828, 0.1575, 0.1159], ["S", "4a", 0.3185, 0.3443, 0.1559], ["S", "4a", 0.3717, 0.3566, 0.7017], ["S", "4a", 0.3901, 0.0894, 0.8233], ["S", "4a", 0.4309, 0.2027, 0.4608], ["O", "4a", 0.053, 0.0411, 0.8059], ["O", "4a", 0.122, 0.133, 0.435], ["O", "4a", 0.133, 0.2876, 0.5032], ["O", "4a", 0.134, 0.4266, 0.7777], ["O", "4a", 0.1558, 0.1811, 0.7893], ["O", "4a", 0.1643, 0.0659, 0.6625], ["O", "4a", 0.1971, 0.1097, 0.0572], ["O", "4a", 0.2201, 0.2561, 0.3545], ["O", "4a", 0.2273, 0.4048, 0.1755], ["O", "4a", 0.2317, 0.3078, 0.8772], ["O", "4a", 0.2444, 0.4619, 0.9345], ["O", "4a", 0.2536, 0.2634, 0.0913], ["O", "4a", 0.2546, 0.1537, 0.2231], ["O", "4a", 0.2627, 0.0401, 0.8274], ["O", "4a", 0.2868, 0.2779, 0.7138], ["O", "4a", 0.3072, 0.1901, 0.5088], ["O", "4a", 0.3296, 0.4081, 0.6188], ["O", "4a", 0.3504, 0.4177, 0.799], ["O", "4a", 0.3582, 0.1863, 0.8542], ["O", "4a", 0.3657, 0.2927, 0.2471], ["O", "4a", 0.398, 0.1693, 0.3561], ["O", "4a", 0.4034, 0.1423, 0.1068], ["O", "4a", 0.4146, 0.3747, 0.1063], ["O", "4a", 0.4223, 0.0868, 0.7261], ["O", "4a", 0.4586, 0.2967, 0.4623], ["O", "4a", 0.4594, 0.0486, 0.9006], ["O", "4a", 0.4901, 0.3304, 0.7138], ["O", "4a", 0.5067, 0.1388, 0.5089]], "relaxed_in": "r²SCAN", "starting_structure": "a calculated one from the Materials Project"}, "values": {"sites": {"K1": {"Vzz_1e21_V_per_m2": 1.17, "asymmetry": 0.5, "isotope": "39K", "quadrupole_coupling_size_MHz": 1.7, "highest_NQR_line_MHz": 0.884}, "K2": {"Vzz_1e21_V_per_m2": -1.26, "asymmetry": 0.89, "isotope": "39K", "quadrupole_coupling_size_MHz": 1.84, "highest_NQR_line_MHz": 1.03}, "B1": {"Vzz_1e21_V_per_m2": 0.29, "asymmetry": 0.97, "Vzz_axis": "along c", "isotope": "11B", "quadrupole_coupling_size_MHz": 0.282, "highest_NQR_line_MHz": 0.161}, "B2": {"Vzz_1e21_V_per_m2": -0.31, "asymmetry": 0.34, "Vzz_axis": "at 42° to its shortest bond (to O)", "isotope": "11B", "quadrupole_coupling_size_MHz": 0.307, "highest_NQR_line_MHz": 0.157}, "S1": {"Vzz_1e21_V_per_m2": -8.59, "asymmetry": 0.76, "isotope": "33S", "quadrupole_coupling_size_MHz": 14.4, "highest_NQR_line_MHz": 7.87}, "S2": {"Vzz_1e21_V_per_m2": -8.52, "asymmetry": 0.82, "isotope": "33S", "quadrupole_coupling_size_MHz": 14.3, "highest_NQR_line_MHz": 7.91}, "S3": {"Vzz_1e21_V_per_m2": -8.3, "asymmetry": 0.83, "isotope": "33S", "quadrupole_coupling_size_MHz": 13.9, "highest_NQR_line_MHz": 7.72}, "S4": {"Vzz_1e21_V_per_m2": -8.27, "asymmetry": 0.81, "isotope": "33S", "quadrupole_coupling_size_MHz": 13.9, "highest_NQR_line_MHz": 7.66}, "S5": {"Vzz_1e21_V_per_m2": -8.18, "asymmetry": 0.88, "isotope": "33S", "quadrupole_coupling_size_MHz": 13.7, "highest_NQR_line_MHz": 7.7}, "S6": {"Vzz_1e21_V_per_m2": -8.39, "asymmetry": 0.84, "isotope": "33S", "quadrupole_coupling_size_MHz": 14.1, "highest_NQR_line_MHz": 7.82}, "S7": {"Vzz_1e21_V_per_m2": -8.73, "asymmetry": 0.74, "isotope": "33S", "quadrupole_coupling_size_MHz": 14.7, "highest_NQR_line_MHz": 7.96}, "S8": {"Vzz_1e21_V_per_m2": -8.32, "asymmetry": 0.78, "isotope": "33S", "quadrupole_coupling_size_MHz": 14.0, "highest_NQR_line_MHz": 7.66}, "O1": {"Vzz_1e21_V_per_m2": 12.2, "asymmetry": 0.27, "isotope": "17O", "quadrupole_coupling_size_MHz": 7.56, "highest_NQR_line_MHz": 2.24}, "O2": {"Vzz_1e21_V_per_m2": 12.2, "asymmetry": 0.15, "isotope": "17O", "quadrupole_coupling_size_MHz": 7.54, "highest_NQR_line_MHz": 2.25}, "O3": {"Vzz_1e21_V_per_m2": 12.2, "asymmetry": 0.27, "isotope": "17O", "quadrupole_coupling_size_MHz": 7.58, "highest_NQR_line_MHz": 2.24}, "O4": {"Vzz_1e21_V_per_m2": 12.0, "asymmetry": 0.19, "isotope": "17O", "quadrupole_coupling_size_MHz": 7.4, "highest_NQR_line_MHz": 2.2}, "O5": {"Vzz_1e21_V_per_m2": 15.7, "asymmetry": 0.55, "isotope": "17O", "quadrupole_coupling_size_MHz": 9.73, "highest_NQR_line_MHz": 2.77}, "O6": {"Vzz_1e21_V_per_m2": 11.9, "asymmetry": 0.13, "isotope": "17O", "quadrupole_coupling_size_MHz": 7.38, "highest_NQR_line_MHz": 2.21}, "O7": {"Vzz_1e21_V_per_m2": 12.2, "asymmetry": 0.25, "isotope": "17O", "quadrupole_coupling_size_MHz": 7.57, "highest_NQR_line_MHz": 2.24}, "O8": {"Vzz_1e21_V_per_m2": 15.7, "asymmetry": 0.5, "isotope": "17O", "quadrupole_coupling_size_MHz": 9.7, "highest_NQR_line_MHz": 2.79}, "O9": {"Vzz_1e21_V_per_m2": 12.0, "asymmetry": 0.22, "isotope": "17O", "quadrupole_coupling_size_MHz": 7.43, "highest_NQR_line_MHz": 2.21}, "O10": {"Vzz_1e21_V_per_m2": 15.5, "asymmetry": 0.56, "isotope": "17O", "quadrupole_coupling_size_MHz": 9.6, "highest_NQR_line_MHz": 2.73}, "O11": {"Vzz_1e21_V_per_m2": 12.3, "asymmetry": 0.29, "isotope": "17O", "quadrupole_coupling_size_MHz": 7.63, "highest_NQR_line_MHz": 2.25}, "O12": {"Vzz_1e21_V_per_m2": 17.1, "asymmetry": 0.83, "isotope": "17O", "quadrupole_coupling_size_MHz": 10.6, "highest_NQR_line_MHz": 2.88}, "O13": {"Vzz_1e21_V_per_m2": 15.6, "asymmetry": 0.57, "isotope": "17O", "quadrupole_coupling_size_MHz": 9.63, "highest_NQR_line_MHz": 2.74}, "O14": {"Vzz_1e21_V_per_m2": 16.6, "asymmetry": 0.89, "isotope": "17O", "quadrupole_coupling_size_MHz": 10.3, "highest_NQR_line_MHz": 2.77}, "O15": {"Vzz_1e21_V_per_m2": 15.7, "asymmetry": 0.51, "isotope": "17O", "quadrupole_coupling_size_MHz": 9.69, "highest_NQR_line_MHz": 2.78}, "O16": {"Vzz_1e21_V_per_m2": 17.7, "asymmetry": 0.81, "isotope": "17O", "quadrupole_coupling_size_MHz": 10.9, "highest_NQR_line_MHz": 2.98}, "O17": {"Vzz_1e21_V_per_m2": 12.3, "asymmetry": 0.18, "isotope": "17O", "quadrupole_coupling_size_MHz": 7.63, "highest_NQR_line_MHz": 2.27}, "O18": {"Vzz_1e21_V_per_m2": 16.7, "asymmetry": 0.86, "isotope": "17O", "quadrupole_coupling_size_MHz": 10.3, "highest_NQR_line_MHz": 2.79}, "O19": {"Vzz_1e21_V_per_m2": 15.3, "asymmetry": 0.58, "isotope": "17O", "quadrupole_coupling_size_MHz": 9.48, "highest_NQR_line_MHz": 2.69}, "O20": {"Vzz_1e21_V_per_m2": 15.6, "asymmetry": 0.51, "isotope": "17O", "quadrupole_coupling_size_MHz": 9.66, "highest_NQR_line_MHz": 2.77}, "O21": {"Vzz_1e21_V_per_m2": 15.1, "asymmetry": 0.55, "isotope": "17O", "quadrupole_coupling_size_MHz": 9.35, "highest_NQR_line_MHz": 2.66}, "O22": {"Vzz_1e21_V_per_m2": 12.0, "asymmetry": 0.17, "isotope": "17O", "quadrupole_coupling_size_MHz": 7.42, "highest_NQR_line_MHz": 2.21}, "O23": {"Vzz_1e21_V_per_m2": 12.2, "asymmetry": 0.24, "isotope": "17O", "quadrupole_coupling_size_MHz": 7.55, "highest_NQR_line_MHz": 2.24}, "O24": {"Vzz_1e21_V_per_m2": 11.7, "asymmetry": 0.13, "isotope": "17O", "quadrupole_coupling_size_MHz": 7.26, "highest_NQR_line_MHz": 2.17}, "O25": {"Vzz_1e21_V_per_m2": 12.1, "asymmetry": 0.09, "isotope": "17O", "quadrupole_coupling_size_MHz": 7.49, "highest_NQR_line_MHz": 2.24}, "O26": {"Vzz_1e21_V_per_m2": 12.1, "asymmetry": 0.31, "isotope": "17O", "quadrupole_coupling_size_MHz": 7.5, "highest_NQR_line_MHz": 2.21}, "O27": {"Vzz_1e21_V_per_m2": 11.7, "asymmetry": 0.23, "isotope": "17O", "quadrupole_coupling_size_MHz": 7.23, "highest_NQR_line_MHz": 2.15}, "O28": {"Vzz_1e21_V_per_m2": 12.2, "asymmetry": 0.29, "isotope": "17O", "quadrupole_coupling_size_MHz": 7.56, "highest_NQR_line_MHz": 2.23}}}, "ground_state": {"method": "r²SCAN", "program": "dft", "energy_above_hull_meV_per_atom": 0, "magnetic_order": "none"}, "notes_on_the_results": {"notes": ["By Löwdin's projections, B1's p orbital along the axis of Vzz holds 0.55 electrons, and the two across it 0.57 each on average; B2's p orbital along the axis of Vzz holds 0.58 electrons, and the two across it 0.56 each on average. These counts move charge from anions to cations, so they compare only between sites with like neighbours, and to about 0.03 electron. In our tests an imbalance of under 0.2 electron followed the gradient poorly.", "Where the asymmetry is near 1, Vzz's sign and axis say little."]}, "run_times": {"this_property": ["r²SCAN single point with electric field gradients (80 atoms, 45 k-points): 65 s on 16 vCPUs (AMD EPYC).", "r²SCAN single point (80 atoms, 45 k-points): 1.7 min on 16 vCPUs (AMD EPYC).", "Together these used 45 vCPU-minutes."]}}